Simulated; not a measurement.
{"formula": "BiSb7Te12", "space_group": "C2/m", "property": "point defect", "of": {"defect": "V on Sb's site", "site": ["Sb", "8j", 0.1004, 0.2498, 0.8055]}, "method": {"name": "DD-RSH-CAM supercell at one k-point, with the atoms held where r²SCAN+rVV10 left them after a search in PBEsol, and corrected for its size", "program": "VASP 6.6.1, with our DFT code for the band gap and the permittivities, and pydefect 0.10.1 for the correction", "known_error": "Only four levels of V to Ni in semiconductors were checked, which were 0.5 eV from measured ones on average and up to 1.2."}, "notes": ["Those differ slightly, which adds to the error of any difference between the runs, and can by itself fail a check.", "Where V has a partly filled d or f shell, its levels are less sure, since its structures and spins come from semilocal functionals, and a hybrid too can misplace such a shell.", "Only the nearest neighbours are listed, so longer bonds may be left out.", "The remaining notes are on the crystal's structure and ground state.", "The ground state's band edges weren't searched for again with spin–orbit coupling, so its gap with that may be too wide. The ground state's two gaps alone don't show whether spin–orbit coupling has inverted the bands.", "Without spin–orbit coupling, the gap in r²SCAN+rVV10 of a compound of Pb, Bi or Po can be far wider than the real one, as it is in PbTe and Bi₂Te₃.", "With spin–orbit coupling a gap in r²SCAN+rVV10 is usually too narrow, unless the bands are inverted, so it needn't be nearer the real one than the gap without."], "caution": "Some of these results are doubtful; see the notes after them.", "structure": {"cell": {"a": 14.898, "b": 17.192, "c": 11.474, "beta": 115.62}, "sites": [["Bi", "4i", 0.1035, 0, 0.8066], ["Sb", "4i", 0.3949, 0, 0.1879], ["Sb", "8j", 0.1004, 0.2498, 0.8055], ["Sb", "8j", 0.146, 0.375, 0.1919], ["Sb", "8j", 0.1477, 0.1257, 0.1908], ["Te", "2a", 0, 0, 0], ["Te", "2b", 0, 0.5, 0], ["Te", "4g", 0, 0.2499, 0], ["Te", "4i", 0.2198, 0, 0.6411], ["Te", "4i", 0.2852, 0, 0.3531], ["Te", "8j", 0.0341, 0.3754, 0.3547], ["Te", "8j", 0.0393, 0.1284, 0.3591], ["Te", "8j", 0.215, 0.2503, 0.6455], ["Te", "8j", 0.2491, 0.3741, -0.0004]], "relaxed_in": "r²SCAN+rVV10", "starting_structure": "an ordered model of a disordered alloy, made by putting other elements into a structure from the Materials Project or the Crystallography Open Database and relaxing it with the learned potential PET-OMat"}, "values": {"host_band_gap_eV": 0.33, "stable_charges": [0, -1], "further_charges_may_be_stable": true, "transition_levels": [{"charges": "0/-1", "above_valence_band_eV": null, "below_conduction_band_eV": null}]}, "ground_state": {"method": "r²SCAN+rVV10", "program": "our DFT code", "energy_above_hull_meV_per_atom": 0, "magnetic_order": "none"}, "notes_on_the_results": {"notes": ["Charges from +2 to −2 were calculated, in a supercell of 80 atoms whose images lie 13.7 Å apart. There, at one mean-value k-point, away from Γ, VASP relaxed 29 defect structures with PBEsol, and then, with r²SCAN+rVV10, the best at each charge that the defect held. A relaxation stops, often at its first step in the second functional, once it is predicted to gain under 4 meV more in the first or 8 meV in the second, and that gain is counted. One that runs out of steps may have up to 50 meV left. The size correction (after Kumagai and Oba) uses a static permittivity of 24 to over 200 by axis, from our DFT code's perturbation theory with r²SCAN. That functional gives this crystal a direct gap of only 0.34 eV, so the permittivity is a rough one, from a coarse k-mesh that avoids the points of high symmetry. Of three sites it is on the one that is lowest at a charge of +2, by 0.00 and 0.02 eV in PBEsol. Its other charges were started only there, and on another site its levels may differ. Of the four sites that Sb has, only three were calculated.", "VASP then ran DD-RSH-CAM on four of the defect's structures and on the perfect cell, with the atoms held. Those are the states that were stable in r²SCAN or might become so, with any other spin that lay lowest in PBEsol but that neither of the two could hold, and the hybrid hasn't tested any other charge. The valence-band top is the perfect cell's highest level, moved by r²SCAN's step from its k-point to the true top, and the gap of 0.3 eV is DD-RSH-CAM's by our DFT code. These values leave out spin–orbit coupling, which narrows the ground state's gap by 0.14 eV. DD-RSH-CAM's share of exact exchange falls from 100% at short range to 3% at long range, which is the inverse of the crystal's electronic permittivity, and is half way between at 0.4 Å.", "As the Fermi level rises through the gap, the defect's charge goes from 0 to −1. (0/−1) isn't settled: at a charge of 0, a further hole may well be held like the one before it, but this method can't show by how much. It isn't known whether the defect can turn positive.", "Counting from the valence-band top, the study from r²SCAN+rVV10's energies, in HSE06's gap of 0.5 eV, has (0/−1) not settled.", "At a charge of −1, with three unpaired electrons and 89% of the atoms' spin on one V, it has 6 Te at 2.83 to 2.94 Å, where Sb had 6 Te at 2.98 to 3.20 Å.", "In DD-RSH-CAM some of the charge is in a band at a charge of +1, 0 and −2, so those are left out.", "These further numbers aren't settled. A state at a charge of 0 isn't counted, since some of the charge is in a band. If it is counted, then by DD-RSH-CAM's own states, at +1, 0, −1 and −2, (0/−1) lies 0.20 eV inside the valence band. The energy of so spread a hole depends on the cell. At its one k-point, the perfect crystal's highest filled level lies 0.22 eV below the valence-band top, and the hole gains up to 0.04 eV by exchange with itself."]}, "run_times": {"this_property": ["Our DFT code, r²SCAN DFPT permittivity and Born charges with their ground state (40 atoms, 36 k-points, further k-points of its own for the field's response): 40 min on 16 vCPUs (AMD EPYC).", "Our DFT code, RPA@r²SCAN dielectric matrix at one q-point with its ground state (40 atoms, 1 k-point, 5,527 empty bands, 100 eV screening cutoff): 25 min on 16 vCPUs (AMD EPYC).", "Our DFT code, DD-RSH-CAM single point (40 atoms, 4 k-points): 5.2 min on 32 vCPUs (AMD EPYC).", "Our DFT code, DD-RSH-CAM's screened stand-in single point with band energies (40 atoms, 4 k-points, bands at 5 k-points): 15 min on 32 vCPUs (AMD EPYC).", "Our DFT code, r²SCAN single point (40 atoms, 8 k-points): 31 s on 4 vCPUs (Intel Xeon).", "Our DFT code, r²SCAN single point (40 atoms, 36 k-points): 30 s on 16 vCPUs (AMD EPYC).", "Our DFT code, r²SCAN single point with band energies, 4 runs (40 atoms, 3×3×3 k-mesh): from 37 s (bands at 30 k-points) to 77 s (bands at 59 k-points) on 16 vCPUs (AMD EPYC), summing to 3.2 min.", "Our DFT code, r²SCAN single point with band energies (40 atoms, 18 k-points, bands at 4 k-points): 75 s on 4 vCPUs (Intel Xeon 6975P-C).", "Our DFT code, HSE06 single point with band energies (40 atoms, 4 k-points, bands at 5 k-points): 10 min on 32 vCPUs (AMD EPYC).", "Our DFT code, r²SCAN DFPT permittivity and Born charges with their ground state (40 atoms, 9 k-points): 3.4 min on one H100 GPU.", "Our DFT code, r²SCAN DFPT Γ-point phonons with their ground state (40 atoms, 9 k-points): 11 s on one H100 GPU.", "pydefect, finite-size charge corrections, 30 runs: 2 to 4 s each on 4 vCPUs, summing to 89 s.", "Its runs, timed or not, include those on the perfect crystal, and the semilocal search for the defect's structures."]}}